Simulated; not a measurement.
{"reaction": "AsH2(iBu) → AsH3 + Me2C=CH2", "what": "β-Hydride elimination from iBu in isobutylarsine, in the gas", "ligands": {"iBu": "isobutyl"}, "about": "Each species is calculated as one uncharged molecule in vacuum, in its lowest form found, whatever its form in a real solid, liquid or vapour. Molecules are chosen to fill series, and some have never been made.", "series": ["β-Hydride elimination from iBu in MH2(iBu), in the gas", "β-Hydride elimination from X in AsH2X, in the gas"], "method": {"program": "The DFT code, in Gaussian basis sets, with all electrons and scalar relativity (X2C).", "structures": "Shapes, conformers and spins were searched with the learned potential OrbMol-v2. The lowest few of each spin were then relaxed in PBE0-D3(BJ), which also gave the harmonic vibrations. That used x2c-TZVPPall on C and H, and the energies' basis on other atoms.", "energies": "Single points on those structures, each with a search for lower electronic states, in x2c-TZVPPall (quadruple zeta from K on) with added diffuse functions, and with no counterpoise correction. Open shells are unrestricted, and so is a singlet where that lowers it. Each species has the spin that is lowest in ωB97M-V, which is the main method. ωB97M(2) is a double hybrid.", "CCSD(T)": "On restricted Hartree–Fock orbitals, in x2c-TZVPPall, plus MP2's change on going to x2c-QZVPPall with added diffuse functions. Hf to Hg instead have cc-pwCVTZ-PP and cc-pwCVQZ-PP, with core potentials. The valence is correlated, with any shells just under it, and the rest is frozen. It isn't extrapolated to a complete basis.", "thermal_terms": "An ideal gas at 1 bar, of rigid rotors with PBE0-D3(BJ)'s unscaled harmonic vibrations. The entropy of modes under about 100 cm⁻¹ is damped by Grimme's formula. Only one conformer counts, so entropies and free energies of floppy molecules are rough. All the methods share these terms, and the spin–orbit shift.", "charges_and_bond_orders": "Intrinsic charges and spin populations come from the DFT code's own form of intrinsic atomic orbitals, and bond orders are Wiberg–Mayer indices in similar orbitals.", "spin_orbit_coupling": "Only degenerate radicals' first-order lowering is counted, from their PBE0 orbitals, or for a free atom from the DFT code's built-in PBE atom."}, "check_against_measurements": "This kind of step is unchecked, as the check had no such case. On 16 measured enthalpies of reductive elimination (of H2, CH4, SiH4 or a halogen, mostly from groups 13 and 14), ωB97M-V is off by a mean of 11 kJ/mol (3.7%), and passes the marks that were set beforehand.", "check_of_the_search": "Of 139 random reactions that were searched again, with 2.5 times the effort and other random starts, 0 of 263 species and 2 of 32 saddles came out over 4 kJ/mol lower. The largest fall in a barrier was 41 kJ/mol (13%). The reaction enthalpies moved by a mean of 0.1 kJ/mol (0.04%). That leaves out 1 whose repeat hadn't ended.", "products_less_reactants": {"enthalpy_at_298_K_kJ_per_mol": {"ωB97M-V": 75.0, "PBE0-D3(BJ)": 84.4, "r²SCAN-D4": 74.4, "ωB97M(2)": 79.0, "CCSD(T)": 76.4}, "agreement": "The 5 values agree on its sign. They span 10 kJ/mol, or 13% of ωB97M-V's.", "its_parts_kJ_per_mol": {"ωB97M-V electronic energy": 92.4, "spin–orbit shift": 0.0, "PBE0-D3(BJ) zero-point energy": -21.3, "heating to 298 K": 3.9}, "PBE0-D3(BJ)_entropy_at_298_K_J_per_mol_K": 148, "ωB97M-V_Gibbs_energy_at_1_bar_kJ_per_mol": {"298 K": 31, "500 K": 0, "700 K": -30}, "D3(BJ)_dispersion's_part_of_PBE0's_value_kJ_per_mol": 11.2}, "barrier": {"path": "One step, in the reactant's spin, in which a hydrogen moves from the ligand's β carbon to the centre, through a four-membered ring. No other mechanism was searched, and one may be faster.", "search": "It's the lowest found in 16 tries with the learned potential OrbMol-v2, refined in PBE0-D3(BJ). Only the potential's own saddle, which lies close by, was followed downhill to both sides.", "check_against_measurements": "This reaction counts as unchecked, as the check had too few cases like it. A check on 9 measured activation energies (of β-hydride elimination from alkyls of B, Al and Ga, and of the decay of SiH4, Si2H6 and GeH4) missed its marks, as only 5 gave a saddle in PBE0. With ωB97M-V added for such saddles, 9 of the same cases give one, and ωB97M-V is off by a mean of 10 kJ/mol (6.3%), and most on Si2H6, whose saddle lies under its products. Its changes between like molecules are 83% off, and too few are clear for a verdict.", "from_the_separate_reactants_to_the_saddle_without_tunnelling": {"enthalpy_at_298_K_kJ_per_mol": {"ωB97M-V": 269.6, "PBE0-D3(BJ)": 248.3, "r²SCAN-D4": 232.7, "ωB97M(2)": 269.0, "CCSD(T)": 253.5}, "agreement": "The 5 values agree on its sign. They span 37 kJ/mol, or 14% of ωB97M-V's.", "its_parts_kJ_per_mol": {"ωB97M-V electronic energy": 289.1, "spin–orbit shift": 0.0, "PBE0-D3(BJ) zero-point energy": -19.6, "heating to 298 K": 0.2}, "PBE0-D3(BJ)_entropy_at_298_K_J_per_mol_K": 0, "ωB97M-V_Gibbs_energy_at_1_bar_kJ_per_mol": {"298 K": 270, "500 K": 269, "700 K": 268}, "D3(BJ)_dispersion's_part_of_PBE0's_value_kJ_per_mol": -0.7}, "saddle_in_PBE0-D3(BJ)": {"imaginary_wavenumber_cm⁻¹": 1038, "breaking": [{"bond": "C–H", "length_Å": 1.341, "order": 0.45}, {"bond": "As–C", "length_Å": 2.65, "order": 0.58}], "forming": [{"bond": "As–H", "length_Å": 1.788, "order": 0.51}], "moving_hydrogen's_intrinsic_charge_e": 0.11, "centre's_intrinsic_charge_e": 0.03, "atoms_Å": "As 0.000 0.000 0.000; H -0.069 1.012 -1.193; H 0.840 0.988 0.785; C 2.430 -0.988 2.571; C 1.120 -1.522 2.029; C 1.091 -3.012 1.745; C -0.065 -0.929 2.481; H 2.398 0.097 2.678; H 3.263 -1.241 1.912; H 2.638 -1.419 3.554; H 1.192 -1.096 0.759; H 1.924 -3.307 1.105; H 0.162 -3.296 1.249; H 1.166 -3.578 2.677; H -1.010 -1.453 2.427; H -0.053 0.001 3.035"}}, "rates": {"method": "Transition-state theory for this one path, with no tunnelling or recrossing. It's capped where the step or its reverse would outrun the collisions of hard spheres 5 Å across. It's the forward rate alone, in the high-pressure limit, so a small molecule at a reactor's pressure can be far slower, and a surface far faster. The rates aren't checked against measurements, and an error of 10 kJ/mol changes one 8-fold at 300 °C. The methods share their entropies, whose error can be tenfold too, and isn't in the spread.", "200 °C": {"log10_of_the_rate_per_s": {"ωB97M-V": -16.7, "PBE0-D3(BJ)": -14.3, "r²SCAN-D4": -12.6, "ωB97M(2)": -16.6, "CCSD(T)": -14.9}, "spread_across_methods_in_powers_of_ten": 4.1, "in_ωB97M-V": {"set_by": "the saddle", "ΔH_kJ_per_mol": 270, "log10_of_the_prefactor_of_exp(−ΔH/RT)_per_s": 13.1}}, "300 °C": {"log10_of_the_rate_per_s": {"ωB97M-V": -11.4, "PBE0-D3(BJ)": -9.5, "r²SCAN-D4": -8.0, "ωB97M(2)": -11.3, "CCSD(T)": -9.9}, "spread_across_methods_in_powers_of_ten": 3.4, "in_ωB97M-V": {"set_by": "the saddle", "ΔH_kJ_per_mol": 270, "log10_of_the_prefactor_of_exp(−ΔH/RT)_per_s": 13.3}}, "400 °C": {"log10_of_the_rate_per_s": {"ωB97M-V": -7.7, "PBE0-D3(BJ)": -6.0, "r²SCAN-D4": -4.8, "ωB97M(2)": -7.6, "CCSD(T)": -6.4}, "spread_across_methods_in_powers_of_ten": 2.9, "in_ωB97M-V": {"set_by": "the saddle", "ΔH_kJ_per_mol": 271, "log10_of_the_prefactor_of_exp(−ΔH/RT)_per_s": 13.3}}}, "species": [{"species": "AsH2(iBu)", "name": "isobutylarsine", "formula": "C4H11As", "spin": "singlet", "starts_relaxed": {"by the learned potential": 32, "by DFT, until clearly higher": 3}, "in_PBE0-D3(BJ)": {"bonds_to_the_centre": [{"ligand": "H", "count": 2, "distances_Å": {"As–H": 1.52}, "bond_order": 0.98, "relaxed_force_constant_N_per_m": 280, "ligand's_intrinsic_charge_e": -0.02}, {"ligand": "iBu", "count": 1, "distances_Å": {"As–C": 1.98}, "bond_order": 0.98, "relaxed_force_constant_N_per_m": 229, "ligand's_intrinsic_charge_e": -0.13}], "angles_degrees": {"C–As–H": [95, 97], "H–As–H": [92]}, "centre's_charge_e": {"intrinsic": 0.18, "Bader": 0.8}, "dipole_moment_D": 1.06, "highest_filled_level_eV": -7.17, "orbital_gap_eV": 6.87, "zero_point_energy_kJ_per_mol": 361.8, "entropy_at_298_K_J_per_mol_K": 364, "strongest_harmonic_infrared_bands_[cm⁻¹,km/mol]": [[2182, 106], [2194, 120], [3037, 47], [3110, 36], [3120, 89]], "atoms_Å": "As 0.000 0.000 0.000; H -1.415 0.498 0.243; H 0.546 0.848 1.137; C 2.201 -1.848 1.725; C 1.034 -2.537 1.033; C 0.745 -3.885 1.680; C -0.220 -1.672 1.038; H 2.473 -0.912 1.232; H 3.086 -2.487 1.730; H 1.948 -1.616 2.764; H 1.317 -2.716 -0.012; H 1.624 -4.533 1.652; H -0.073 -4.402 1.174; H 0.460 -3.755 2.728; H -1.046 -2.204 0.561; H -0.524 -1.439 2.060"}}, {"species": "AsH3", "name": "arsine", "formula": "H3As", "spin": "singlet", "starts_relaxed": {"by the learned potential": 16, "by DFT, until clearly higher": 3}, "in_PBE0-D3(BJ)": {"bonds_to_the_centre": [{"ligand": "H", "count": 3, "distances_Å": {"As–H": 1.518}, "bond_order": 1.0, "relaxed_force_constant_N_per_m": 284, "ligand's_intrinsic_charge_e": -0.01}], "angles_degrees": {"H–As–H": [92]}, "centre's_charge_e": {"intrinsic": 0.03, "Bader": 0.8}, "dipole_moment_D": 0.23, "highest_filled_level_eV": -7.91, "orbital_gap_eV": 7.56, "zero_point_energy_kJ_per_mol": 57.3, "entropy_at_298_K_J_per_mol_K": 223, "strongest_harmonic_infrared_bands_[cm⁻¹,km/mol]": [[924, 24], [1016, 21], [2198, 75], [2213, 201]], "atoms_Å": "As 0.000 0.000 0.000; H -1.062 0.108 -1.080; H -0.704 1.030 0.864; H 0.853 1.067 -0.663"}}, {"species": "Me2C=CH2", "name": "isobutene", "formula": "C4H8", "smiles": "C=C(C)C", "spin": "singlet"}], "run_times": ["search over shapes, conformers and spins, with the learned potential OrbMol-v2, 3 runs (4 to 16 atoms): 14 to 78 s each on 4 vCPUs (AMD EPYC, Intel Xeon).", "PBE0-D3(BJ) relaxations and vibrations, in the DFT code (16 atoms): 209 s on 8 vCPUs (AMD EPYC).", "single points in four functionals, with PBE0's charges and bond orders, in the DFT code, 2 runs (16 atoms): 59 to 140 s each on 8 vCPUs (AMD EPYC).", "PBE0-D3(BJ) relaxations and vibrations, in the DFT code, 2 runs (4 to 12 atoms): 16 to 24 s each on 4 vCPUs (AMD EPYC).", "single points in four functionals, with PBE0's charges and bond orders, in the DFT code, 2 runs (4 to 12 atoms): 10 to 53 s each on 4 vCPUs (AMD EPYC).", "CCSD(T) in a triple-zeta basis, and MP2 in a quadruple-zeta one, in the DFT code, 2 runs (16 atoms): 75 to 94 s each on 16 vCPUs (AMD EPYC).", "CCSD(T) in a triple-zeta basis, and MP2 in a quadruple-zeta one, in the DFT code (4 atoms): 5 s on 4 vCPUs (AMD EPYC).", "CCSD(T) in a triple-zeta basis, and MP2 in a quadruple-zeta one, in the DFT code (12 atoms): 16 s on 8 vCPUs (AMD EPYC).", "search for the saddle point, with the learned potential OrbMol-v2 (16 atoms): 167 s on 4 vCPUs (AMD EPYC).", "PBE0-D3(BJ) saddle search and vibrations, in the DFT code (16 atoms): 61 s on 8 vCPUs (AMD EPYC)."]}